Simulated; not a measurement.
{"formula": "Ag5SbS4", "space_group": "Cmc2_1", "property": "relaxed structure and ground state", "method": {"name": "LDA", "program": "dft", "in_general": "The crystal is relaxed with density functional theory in a plane-wave PAW code, using LDA, the local density approximation, with spin. DFT starts from a learned potential's guess (PET-MAD or PET-OMat) where that lies near the starting structure, and from the starting structure too where the guess goes far. A few collinear magnetic orders are tried wherever a moment survives, and the relaxation keeps the starting symmetry unless such an order lowers it. All this is at 0 K, for perfectly ordered crystals, without zero-point energy, spin–orbit coupling, a Hubbard U or long-range dispersion forces.", "caveats": ["Its PAW files were made for PBE, and in tests two programs' LDA formation energies typically differed by 0.01 eV per atom, and by 0.02 in oxides."]}, "structure": {"cell": {"a": 7.562, "b": 12.241, "c": 8.187}, "sites": [["Ag", "4a", 0, 0.1683, 0], ["Ag", "8b", 0.1918, 0.0687, 0.2769], ["Ag", "8b", 0.1856, 0.3793, 0.1074], ["Sb", "4a", 0, 0.3286, 0.5347], ["S", "4a", 0, 0.0282, 0.5752], ["S", "4a", 0, 0.4871, 0.9109], ["S", "8b", 0.236, 0.2661, 0.3501]], "relaxed_in": "LDA", "starting_structure": "a measured one from the Crystallography Open Database", "before_relaxation": {"space_group": "Cmc2_1", "cell": {"a": 7.833, "b": 12.458, "c": 8.527}, "sites": [["Ag", "4a", 0, 0.1451, 0], ["Ag", "8b", 0.1861, 0.0648, 0.3393], ["Ag", "8b", 0.1856, 0.3769, 0.1554], ["Sb", "4a", 0, 0.3309, 0.5687], ["S", "4a", 0, 0.0276, 0.6461], ["S", "4a", 0, 0.4858, 0.964], ["S", "8b", 0.2294, 0.267, 0.4008]]}}, "values": {"volume_Å3_per_atom": 18.95, "density_g_per_cm3": 6.92, "formation_energy_eV_per_atom": -0.1, "band_gap_eV": 0.52, "least_direct_gap_eV": 0.53, "magnetic_order": "none"}, "measured": ["Measured at an unlisted temperature: a = 7.833 Å, b = 12.458 Å and c = 8.527 Å (Leitl et al., Mineralogical Magazine, 2009; COD 9013429). The relaxed volume is 8.9% smaller. In the measured cell, the relaxed fractional coordinates put the farthest atom 0.50 Å from its measured place."], "notes_on_the_results": {"notes": ["Relaxed Ag₅SbS₄: space group Cmc2_1, 20 atoms in the primitive cell, 18.95 Å³ per atom, 6.92 g/cm³", "Neighbours: Ag1 has 3 S at 2.48 Å and 4 Ag (2 at 2.96 and 2 at 3.07 Å). Ag2 has 4 S at 2.50 to 2.88 Å and 4 Ag at 2.86 to 2.96 Å. Ag3 has 5 S (4 at 2.45 to 2.82 and 1 at 3.29 Å) and 4 Ag at 2.81 to 3.07 Å. Sb has 3 S (2 at 2.46 and 1 at 2.47 Å) [SbS₃ trigonal pyramid]. S1 has 7 Ag at 2.48 to 2.88 Å. S2 has 1 Sb at 2.47 Å and 6 Ag (2 at 2.51, 2 at 2.66 and 2 at 3.29 Å). S3 has 4 Ag (3 at 2.45 to 2.51 and 1 at 2.82 Å) and 1 Sb at 2.46 Å. The shortest Ag–Sb distance is 3.31 Å.", "DFT ends in this structure from a learned potential's guess, which lay near the starting structure.", "Formation energy: −0.100 eV per atom, from fcc Ag (space group Fm-3m), rhombohedral Sb (space group R-3m) and orthorhombic S₈ (space group Fddd).", "Magnetism: no moments survive from a start with parallel spins.", "Band gap (LDA): 0.52 eV, indirect, from a point near k = (0, 0.22, 0) to Γ. At their nearest, the two edges' k-points lie 0.11 Å⁻¹ apart. The least direct gap is 0.53 eV, at Γ. Here k is in the reciprocal axes of the conventional cell."]}, "run_times": {"this_calculation": ["LDA single point, 3 runs (20 atoms): from 43 s (90 k-points) to 49 s (36 k-points, spin-polarised) on 4 vCPUs (Intel Xeon), summing to 2.3 min.", "LDA relaxation (20 atoms, 48 k-points, 14 steps): 49 s on 16 vCPUs (Intel Xeon).", "LDA single point with band energies (20 atoms, 60 k-points, bands at 76 k-points): 45 s on 16 vCPUs (AMD EPYC).", "LDA single point with band energies, 3 runs (20 atoms, 60 k-points): from 39 s (bands at 10 k-points) to 69 s (bands at 24 k-points) on 4 vCPUs (Intel Xeon), summing to 2.8 min.", "Together these used 45 vCPU-minutes."]}}